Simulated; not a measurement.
{"formula": "Sc4RhAu2Zn", "space_group": "R-3m", "property": "relaxed structure and formation energy", "method": {"name": "r²SCAN", "program": "our DFT code", "known_error": "On alloys and other crystals with few anions or none in our tests, it missed measured formation enthalpies by 0.05 eV per atom and volumes by 1.5% on average. Its competing phases and elements may have used any of our builds. Put on one zero, their energies agreed within 0.13 meV per atom in nine of ten, but about one magnetic run in fifty ended in another state."}, "notes": ["A learned potential took the relaxation's first steps, and DFT finished it. No distortion of lower symmetry was looked for, except any that an order of spins or orbitals brings, so the crystal may be unstable against one.", "The values with spin–orbit coupling rest on a further run, with no atom moved. All the others leave it out. In our tests on six compounds, our DFT code and VASP differed by 0.01 eV per atom on average in the coupling's effect on the formation energy.", "The hull is built from a list of measured and predicted phases of these elements, in the same method. Most of those were relaxed by a learned potential and then loosely by DFT, which in a few left the potential's cell as it was.", "In our tests the cohesive energies of 22 transition metals missed by 0.4 eV per atom on average, and a compound carries its elements' errors in proportion.", "The states at the Fermi level are averaged over about 0.1 eV.", "A label such as Sc1 counts that element's sites, in the structure's order.", "The formation energy is relative to hcp Sc (ferromagnetic in r²SCAN, unlike the real metal; the moments lower that metal by about 40 meV per Sc atom), fcc Rh, fcc Au and hcp Zn.", "Our list of phases has no other structure of this formula, so none was compared."], "values": {"formation_energy_eV_per_atom": -0.779, "energy_above_hull_meV_per_atom": 30, "cohesive_energy_eV_per_atom": 4.51, "band_gap_eV": 0.0, "states_at_fermi_level_per_eV_per_atom": 0.61, "unenhanced_sommerfeld_coefficient_mJ_per_K2_per_mol_of_atoms": 1.45, "density_g_per_cm3": 8.33, "volume_Å3_per_atom": 18.49, "magnetic_order": "none", "formation_energy_with_spin_orbit_eV_per_atom": -0.799, "band_gap_with_spin_orbit_eV": 0.0, "states_at_fermi_level_with_spin_orbit_per_eV_per_atom": 0.65, "dimensions_of_bonding": 3, "is_polar": false, "nearest_neighbours_Å": {"Sc–Rh": 2.77, "Sc–Au": 2.82, "Sc–Zn": 2.93}, "neighbours": {"Sc1": "1 Rh at 2.77 Å, 4 Au (3 at 2.82 and 1 at 2.85 Å), 3 Zn at 2.93 Å and 6 Sc (3 at 3.32 and 3 at 3.46 Å)", "Sc2": "3 Rh at 2.86 Å, 4 Au (1 at 2.92 and 3 at 2.97 Å), 1 Zn at 2.96 Å and 6 Sc (3 at 3.23 and 3 at 3.32 Å)", "Rh": "8 Sc (2 at 2.77 and 6 at 2.86 Å) [cube]", "Au": "8 Sc at 2.82 to 2.97 Å and 3 Zn at 3.26 Å", "Zn": "8 Sc (6 at 2.93 and 2 at 2.96 Å) and 6 Au at 3.26 Å"}, "shortest_distances_of_other_pairs_Å": {"Rh–Au": 3.41}, "lowest_mixture_of_other_formulas": [{"formula": "Sc6Au5Zn", "space_group": "Cmmm", "share_of_atoms": 0.375, "formation_energy_eV_per_atom": -0.791, "structure_is_from": "Alexandria"}, {"formula": "Sc2AuZn", "space_group": "P4/mmm", "share_of_atoms": 0.375, "formation_energy_eV_per_atom": -0.651, "structure_is_from": "OQMD"}, {"formula": "ScRh", "space_group": "Pm-3m", "share_of_atoms": 0.25, "formation_energy_eV_per_atom": -1.075, "structure_is_from": "the Materials Project"}], "energy_above_that_mixture_meV_per_atom": 30}, "structure": {"cell": {"a": 4.718, "c": 23.019}, "sites": [["Sc", "6c", 0, 0, 0.1203], ["Sc", "6c", 0, 0, 0.3712], ["Rh", "3a", 0, 0, 0], ["Au", "6c", 0, 0, 0.2442], ["Zn", "3b", 0, 0, 0.5]], "relaxed_in": "r²SCAN", "before_relaxation": {"source": "a calculated one from the Alexandria database", "space_group": "R-3m", "cell": {"a": 4.742, "c": 23.195}, "sites": [["Sc", "6c", 0, 0, 0.1202], ["Sc", "6c", 0, 0, 0.3712], ["Rh", "3a", 0, 0, 0], ["Au", "6c", 0, 0, 0.244], ["Zn", "3b", 0, 0, 0.5]]}}, "notes_on_the_results": {"notes": ["No lower state came from starting with parallel or opposed spins."]}, "run_times": {"relaxation_and_ground_state": ["The learned potential PET-MAD, first guess at the structure, which DFT may not use (8 atoms): 16 s on 4 vCPUs (AMD EPYC).", "Our DFT code, r²SCAN single point, 11 runs: from 9 s (8 atoms, 256 k-points, light settings) to 30 s (16 atoms, 128 k-points, spin-polarised, light settings) on 4 vCPUs (AMD EPYC), summing to 3.5 min.", "Our DFT code, r²SCAN relaxation (8 atoms, 256 k-points, 7 steps): 27 s on 4 vCPUs (AMD EPYC).", "Our DFT code, r²SCAN single point with band energies (8 atoms, 338 k-points, bands at 154 k-points): 9 s on 16 vCPUs (AMD EPYC).", "Our DFT code, r²SCAN single point with density of states (8 atoms, 108 k-points, 864-point k-mesh for the density of states): 16 s on 4 vCPUs (AMD EPYC).", "Our DFT code, r²SCAN+SOC single point with density of states (8 atoms, 108 k-points, 864-point k-mesh for the density of states): 18 s on 16 vCPUs (AMD EPYC).", "Together these used 25 vCPU-minutes."]}}